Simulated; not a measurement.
{"formula": "K2U2HfS6", "space_group": "C2/m", "property": "band gap", "method": {"name": "HSE06, without phonons or spin–orbit coupling", "program": "dft", "known_error": "We have no test on such magnets, and in our tests on four magnetic dioxides of actinides HSE06 missed the measured gap by 0.3 eV on average."}, "notes": ["The least direct gap is taken within one spin.", "HSE06 with spin–orbit coupling isn't set up here for magnets.", "Spin–orbit coupling, which is left out, splits a partly filled f shell, and may change this gap markedly.", "Coordinates of k are in the reciprocal axes of the conventional cell.", "The remaining notes are on the crystal's structure and ground state.", "A partly filled 5f shell has several states in r²SCAN, and a calculation can end in one that is up to 0.1 eV per atom above the lowest, with another gap and another ranking of the magnetic orders.", "The ground state's moments on uranium are the spins alone, without the orbital moments that spin–orbit coupling brings. The real moments on uranium, and their order, may be quite different, or they may vanish.", "r²SCAN puts the filled 5f levels of uranium too high and the empty ones too low, which can close a gap, and then makes its magnetic order unreliable.", "r²SCAN+rVV10 can give a metal moments that are too large, or that the real one lacks, and can choose the wrong order."], "caution": "The crystal's structure or ground state is in some doubt; see the notes after the results.", "structure": {"cell": {"a": 6.9, "b": 11.754, "c": 7.76, "beta": 107.34}, "sites": [["K", "4g", 0, 0.1711, 0], ["U", "4h", 0, 0.3349, 0.5], ["Hf", "2c", 0, 0, 0.5], ["S", "4i", 0.2383, 0, 0.3], ["S", "8j", 0.223, 0.1559, 0.6995]], "relaxed_in": "r²SCAN+rVV10", "starting_structure": "a calculated one from the Alexandria database"}, "values": {"band_gap_eV": 0.48, "gap_type": "indirect", "valence_top_at": "Γ", "conduction_bottom_at": "zone-boundary point k = (0, 1, 0)", "least_direct_gap_eV": 0.54, "least_direct_gap_at": "zone-boundary point k = (0, 1, 0)", "band_gap_with_spin_orbit_eV": null}, "ground_state": {"method": "r²SCAN+rVV10", "program": "dft", "energy_above_hull_meV_per_atom": 33, "band_gap_eV": 0.0, "band_gap_with_spin_orbit_eV": 0.0, "magnetic_order": "ferromagnetic", "kind_of_order_is_decided_in_this_method": false}, "notes_on_the_results": {"notes": ["Both edges belong to the majority spin.", "The remaining notes are on the crystal's structure and ground state.", "The magnetic order is undecided, since an order that lay near or below parallel spins in rougher runs has no final run on this structure.", "The ground state's bands, in r²SCAN+rVV10, touch or overlap only slightly, and that functional can close a real gap.", "Spin–orbit coupling takes the ground state's density of states at the Fermi level from 0.08 to 0.05 per eV per atom."]}, "run_times": {"this_property": ["HSE06 single point with band energies, 3 runs (11 atoms, 48 k-points, spin-polarised): from 24 min (bands at 6 k-points) to 55 min (bands at 8 k-points) on 16 vCPUs (Intel Xeon), summing to 2.0 h.", "PBEsol+U single point, 2 runs (11 atoms, 12 k-points, spin-polarised): 26 s to 4.2 min each on 4 vCPUs (Intel Xeon).", "PBEsol+U search for the lowest filling of the orbitals (11 atoms, 12 k-points, spin-polarised, light settings): 2.0 min on 4 vCPUs (Intel Xeon).", "Together these used 33 vCPU-hours."]}}